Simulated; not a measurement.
{"formula": "LaMoO5", "space_group": "P2_1/c", "property": "band gap under pressure", "method": {"name": "r²SCAN, from cells of slightly less and more volume with the shape and atoms relaxed, at 0 K", "program": "dft", "known_error": "In our tests of r²SCAN on nine mostly stiff crystals without moments, the gap's dE/d ln V was on average 1.0 eV from the measured one and its dE/dP 7 meV per GPa, though a soft crystal's error per GPa can be many times that."}, "notes": ["The remaining notes are on the crystal's structure and ground state.", "The gap in r²SCAN is typically 20 to 30% too narrow, by our tests."], "caution": "Some of these results are doubtful; see the notes after them.", "values": {"gap_slope_with_pressure_meV_per_GPa": null, "gap_slope_with_log_volume_eV": null, "least_direct_gap_slope_with_log_volume_eV": null, "hydrostatic_bulk_modulus_GPa": 40.1}, "structure": {"cell": {"a": 5.417, "b": 13.11, "c": 7.163, "beta": 115.57}, "sites": [["La", "4e", 0.1591, 0.0686, 0.2844], ["Mo", "4e", 0.4157, 0.1329, 0.8544], ["O", "4e", 0.0466, 0.5516, 0.9859], ["O", "4e", 0.2142, 0.0564, 0.9497], ["O", "4e", 0.2844, 0.6601, 0.4278], ["O", "4e", 0.2613, 0.2495, 0.2577], ["O", "4e", 0.4842, 0.5749, 0.8299]], "relaxed_in": "r²SCAN", "starting_structure": "a calculated one from the Alexandria database"}, "ground_state": {"method": "r²SCAN", "program": "dft", "energy_above_hull_meV_per_atom": 59, "band_gap_eV": 2.61, "magnetic_order": "none"}, "notes_on_the_results": {"notes": ["With 2% less and more volume (steps of 0.02 in ln V), and the shape and atoms relaxed, the pressure changes by +0.78 and −0.83 GPa, which is a bulk modulus of 40.1 GPa. Each 1% of volume changes a by 0.15%, b by 0.30% and c by 0.21%, and the angles too.", "The r²SCAN gap changes by +34 meV when squeezed and by −22 meV when stretched. Those make no single slope. The squeezed side alone gives a dE/d ln V of −1.72 eV and the stretched side −1.12, and neither counts as a result.", "The least direct gap changes by +54 meV when squeezed and by −34 meV when stretched. Those make no single slope. The squeezed side alone gives a dE/d ln V of −2.69 eV and the stretched side −1.69, and neither counts as a result."]}, "run_times": {"this_property": ["r²SCAN relaxation in a fixed cell, 9 runs (28 atoms, 96 k-points): from 36 s (4 steps) to 81 s (7 steps) on 16 vCPUs (AMD EPYC), summing to 7.8 min.", "r²SCAN single point with band energies, 3 runs (28 atoms, 24 k-points): from 14 s (bands at 34 k-points) to 15 s (bands at 33 k-points) on 16 vCPUs (AMD EPYC), summing to 44 s.", "Together these used 2.3 vCPU-hours."]}}